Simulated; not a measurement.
{"material": "A free film of α (corundum, R-3c) Ga2O3 with (0001) faces, 6 layers of cations thick, at its crystal's own lattice, with 1 × (HF taken up) on each face of the cell", "series": ["A free film of α (corundum, R-3c) Ga2O3 with (0001) faces, 6 layers of cations thick, at its crystal's own lattice, with both faces ended alike. What changes is the ending."], "method": "Plane-wave PAW DFT in VASP 6.6.1, with static nuclei and a 600 eV cutoff, on a neutral periodic film of Ga12O18H2F2 with 14 Å of vacuum and a dipole correction. It was cut from the crystal's r²SCAN+rVV10 structure (indexed on a cell of 4.991, 4.991 and 13.437 Å at 90.0°, 90.0° and 120.0°), with a face of 4.991 × 4.991 Å at 60.0°. Energies are on a 2×4 k-mesh that is shifted off Γ. Levels are on a 4×4 one with Γ, which can miss a band's edge, and so are HSE06's energies, as differences from r²SCAN+rVV10's. One-shot HSE06 is HSE06's energy and levels on r²SCAN+rVV10's orbitals, without self-consistency. There is no vibrational energy, substrate or electrode. The learned potential PET-MAD, with an electrostatic term of ours, relaxed 752 arrangements of a face on 2 cuts of the crystal, with the inside held, and then 44 whole films. With its steps, r²SCAN+rVV10 relaxed 1 structure. No larger cell was searched, and no other phase unless the film fell into it. Every atom was free, with no symmetry. The other functionals' values are single points on that structure and on its crystal's. By our own marks, a film keeps its phase if at most a twentieth of its middle layers' bonds break, as few are new, and as vectors they lie within 0.35 Å of the crystal's on average. A bond that moves by over 1.2 Å counts as broken.", "known_errors": ["We have no measured energy for this sort of ending.", "The crystals' ionisation energies in HSE06, one-shot or self-consistent, against 9 from photoemission on oxides and GaN: 7% off on average (our mark is 10%), and 3 are too large in size; the changes between them are 71% off (mark 50%), and 24 of 27 go the right way. This missed our marks.", "A search with twice the effort, from another seed, found a lower form, by over 0.02 J/m², in 3 of 34 films with an ending or moved ions that keep their phase. The largest gain was 0.09 J/m², or 8% of their mean surface energy.", "The records give the forms so found, but a film with no such start may have missed as much.", "With hydrogen on the faces, the levels depend on which of several nearly tied arrangements is lowest. In 33 of our first 94 watered films with several forms, those within 0.1 eV of each other differed by over 0.5 eV in the vacuum's step, and by up to 1.9 eV, or 30% of an ionisation energy.", "In PBEsol, Quantum ESPRESSO's energies for each area differ from VASP's by 1.1% on average, in 82 of our bare films.", "On average over the 11 of our bare Ga2O3 films that had both, one-shot HSE06 differs from self-consistent HSE06 by 0.3% in the energy for each area, +0.09 eV (+1.2%) in the ionisation energy and +0.02 eV (+0.5%) in the gap."], "thickness_at_the_crystal's_density_nm": 1.34, "r²SCAN+rVV10_phase": "Of the 48 bonds that its middle has as cut, it has broken 0, and it has made 0 new. As vectors they lie 0.05 Å from the crystal's. The coordination there is 5.7. So it keeps its phase.", "energies": {"about": "The film's energy over that of its crystal and the gases, for the area of its two faces, so it's their mean. The cell takes up 2 HF, as free molecules at 0 K.", "surface_energy_J_per_m2": {"r²SCAN+rVV10": 0.336, "r²SCAN": 0.138, "PBEsol": 0.12, "LDA": 0.136, "one-shot HSE06": 0.036, "spread_as_percent_of_the_main_value": 89}, "the_compound's_usual_phase": "β (C2/m)", "the_film's_energy_over_that_phase's_crystal_and_the_gases_meV_per_cation": {"r²SCAN+rVV10": 74.0, "r²SCAN": 59.5, "PBEsol": 51.7, "LDA": 24.5, "one-shot HSE06": 80.6}, "its_own_crystal's_part_of_that_meV_per_cation": {"r²SCAN+rVV10": -1.3, "r²SCAN": 28.6, "PBEsol": 24.7, "LDA": -6.1, "one-shot HSE06": 72.4}, "coverage": "4.64 × (HF taken up) per nm²", "energy_of_the_change_from_the_bare_film_eV": {"for": "each (HF taken up)", "r²SCAN+rVV10": -1.57, "r²SCAN": -1.513, "PBEsol": -1.331, "LDA": -1.558, "one-shot HSE06": -1.385, "methods_agree_on_the_sign": "yes"}}, "r²SCAN+rVV10_stress": {"about": "The film's stress beyond its crystal's, as the mean of its two faces. It's positive where a face would shrink, and x is along the cell's first axis.", "surface_stress_N_per_m": {"xx": -1.72, "yy": -1.93, "xy": 1.02}}, "levels_eV": {"the_top's_vacuum_over_the_bottom's": {"r²SCAN+rVV10": 0.0, "r²SCAN": 0.0, "PBEsol": 0.0, "LDA": 0.0}, "about_the_edges": "Against the vacuum beside each face. The film's own edges are its last filled and first empty levels, wherever in the film they lie. The crystal's edges are those of the bulk, placed by the mean potential at the middle layers' cations, so they leave out surface states and confinement.", "the_film's_own_edges": {"r²SCAN+rVV10": {"top": {"ionisation_energy": 9.62, "electron_affinity": 5.93}, "bottom": {"ionisation_energy": 9.62, "electron_affinity": 5.93}, "gap": 3.69}, "one-shot HSE06": {"top": {"ionisation_energy": 10.48, "electron_affinity": 5.63}, "bottom": {"ionisation_energy": 10.47, "electron_affinity": 5.63}, "gap": 4.84}}, "the_crystal's_edges": {"r²SCAN+rVV10": {"top": {"ionisation_energy": 9.77, "electron_affinity": 6.25}, "bottom": {"ionisation_energy": 9.76, "electron_affinity": 6.25}, "gap": 3.51}, "one-shot HSE06": {"top": {"ionisation_energy": 10.55, "electron_affinity": 5.95}, "bottom": {"ionisation_energy": 10.55, "electron_affinity": 5.95}, "gap": 4.6}}, "change_in_the_crystal's_ionisation_energy_from_the_bare_film_as_the_faces'_mean": {"r²SCAN+rVV10": 2.53, "one-shot HSE06": 2.52, "methods_agree_on_the_sign": "yes"}}, "r²SCAN+rVV10_structure": {"about": "Coordinations are Hoppe's effective ones, with their weighted bond lengths. An anion's charge is Bader's, with its hydrogens'. A face's anions are those down to 1.2 Å under its outer layer of cations. As cut, each layer has cations at more than one height, and the spacings are between the layers' mean heights, not between single planes.", "space_group_within_0.05_A": "P-1", "its_cut_leaves_two_like_faces": true, "the_crystal": {"coordination": 5.7, "bond_A": 1.984, "bader_charge_e": 1.98, "anions": ["6 O on 4 cations at 2.00 Å, -1.32 e"]}, "layers_of_cations_from_the_top": {"coordination": [4.8, 5.7, 5.7, 5.7, 5.7, 4.8], "bond_A": [1.901, 1.982, 1.983, 1.983, 1.982, 1.901], "bader_charge_e": [1.97, 1.98, 1.97, 1.97, 1.98, 1.97]}, "spacings_between_them_A": [2.062, 2.289, 2.236, 2.288, 2.063], "their_changes_from_the_crystal's_percent": [-7.9, 2.2, -0.2, 2.2, -7.9], "each_face's_anions_and_any_foreign_ones_inside": {"top": ["1 F on 1 cation at 1.75 Å, -0.72 e", "2 O on 3 cations at 1.89 Å, -1.29 e", "1 OH on 3 cations at 2.04 Å, -0.64 e"], "bottom": ["1 F on 1 cation at 1.75 Å, -0.72 e", "2 O on 3 cations at 1.89 Å, -1.29 e", "1 OH on 3 cations at 2.04 Å, -0.64 e"]}, "cell_A": [[4.991, 0.0, 0.0], [2.495, 4.322, 0.0], [0.0, 0.0, 29.9]], "fractional_positions": {"F": "0.3435 0.3225 0.7667; 0.9918 0.0040 0.2333", "H": "0.7962 0.9297 0.7177; 0.5380 0.3973 0.2823", "Ga": "0.2948 0.3496 0.7087; 0.6565 0.6480 0.6571; 0.0065 0.9926 0.6432; 0.3292 0.3317 0.5847; 0.6668 0.6651 0.5645; 0.9991 0.9976 0.5102; 0.3347 0.3299 0.4898; 0.6673 0.6620 0.4355; 0.0048 0.9955 0.4153; 0.3278 0.3347 0.3568; 0.6779 0.6793 0.3429; 0.0397 0.9776 0.2913", "O": "0.6739 0.9866 0.6904; 0.9773 0.3104 0.6862; 0.2996 0.6860 0.6850; 0.3637 0.9665 0.6128; 0.9638 0.6684 0.6122; 0.6702 0.3448 0.6118; 0.3330 0.6344 0.5376; 0.0306 0.3308 0.5375; 0.6341 0.0272 0.5368; 0.6999 0.3000 0.4632; 0.3035 0.9964 0.4625; 0.0009 0.6929 0.4624; 0.6640 0.9824 0.3882; 0.3704 0.6589 0.3878; 0.9705 0.3607 0.3872; 0.0349 0.6413 0.3150; 0.3571 0.0169 0.3138; 0.6606 0.3406 0.3096"}}, "run_times": ["a crystal's r²SCAN+rVV10 relaxation in VASP, with steps from PET-MAD, 2 runs (10 atoms): 616 to 629 s each on 16 vCPUs (AMD EPYC).", "a search of the faces with the learned potential PET-MAD, 8 runs (30 to 34 atoms): 75 to 154 s each on 16 vCPUs (AMD EPYC, Intel Xeon).", "a film's r²SCAN+rVV10 relaxation in VASP, with steps from PET-MAD, 2 runs (30 to 34 atoms): 682 to 736 s each on 16 vCPUs (AMD EPYC).", "relaxations with the learned potential PET-MAD, 3 runs (30 to 34 atoms): 27 to 44 s each on 8 vCPUs (AMD EPYC).", "a film's single points in VASP, in r²SCAN+rVV10, r²SCAN, PBEsol and the LDA, with Bader's charges by critic2, 2 runs (30 to 34 atoms): 481 to 766 s each on 16 vCPUs (Intel Xeon).", "a film's one-shot HSE06 single point in VASP, after one in r²SCAN+rVV10, 2 runs (30 to 34 atoms): 1,054 to 1,150 s each on 16 vCPUs (AMD EPYC).", "a crystal's single points in VASP, in r²SCAN+rVV10, r²SCAN, PBEsol and the LDA, with Bader's charges by critic2 (10 atoms): 404 s on 8 vCPUs (AMD EPYC).", "a crystal's one-shot HSE06 single point in VASP, after one in r²SCAN+rVV10, 3 runs (10 atoms): 357 to 464 s each on 16 vCPUs (AMD EPYC, Intel Xeon).", "a crystal's single points in VASP, in r²SCAN+rVV10, r²SCAN, PBEsol and the LDA, with Bader's charges by critic2, 2 runs (10 atoms): 281 to 400 s each on 16 vCPUs (AMD EPYC, Intel Xeon).", "a molecule's r²SCAN+rVV10 relaxation in VASP, and its single points in the other functionals (2 atoms): 496 s on 16 vCPUs (AMD EPYC)."]}